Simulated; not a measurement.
{"formula": "Eu2Mo4O15", "space_group": "P-1", "property": "Mössbauer parameters", "of": {"nucleus": "151Eu"}, "method": {"name": "r²SCAN", "program": "dft", "known_error": "In our tests its isomer shifts missed 26 measured ones by 1.3 mm/s on average, of a range of 14."}, "notes": ["The parameters are for atoms at rest. Velocities are for the γ ray of 21.54 keV. The coupling is eQVzz, for the ground level's tabulated quadrupole moment Q of +903 mb (Stone, IAEA, INDC(NDS)-0833, 2021). A site's number counts its element's sites in the structure's order.", "The isomer shift is against EuF₃, from the density at the nucleus by a straight line that is fitted to the measured shifts of 26 sites. It spreads the shifts of Eu(II) about half as widely again as they are measured. For Eu(III) it has held only in oxides and a fluoride. Beside Cl and Br, r²SCAN left that ion partly divalent, and its shift 4 mm/s too low. We haven't compared this nucleus's calculated couplings with measured ones.", "Spin–orbit coupling is left out, which can move the gradients at and beside Eu. In our tests it moved some heavy elements' by next to nothing, and Bi's in Bi₂Se₃ by over half.", "The gradients are those of the magnetic state, whose order, uneven filling of the orbitals or slight distortion can give a site a gradient or an asymmetry that the structure's symmetry forbids.", "The line was fitted to shifts from −13.6 to +0.8 mm/s, so one outside that range may be further off.", "The remaining notes are on the crystal's structure and ground state.", "r²SCAN puts Eu's filled 4f levels too high, which narrows the gap of a compound of divalent Eu or closes it, and its volume can be 5% too small. It also binds trivalent Eu too weakly, by about 0.6 eV for each Eu atom beyond its usual error, in our test against measurement.", "Beside the open 4f shell of trivalent Ce, Eu or Yb, the gap in r²SCAN usually opens at the 4f levels, and was 4 to 8 times too narrow in our tests on five oxides.", "r²SCAN can choose the wrong magnetic order, or give one to a crystal that really has none."], "caution": "The crystal's structure or ground state is in some doubt; see the notes after the results.", "values": {"sites": {"Eu1": {"isomer_shift_mm_per_s": 1.2, "quadrupole_coupling_mm_per_s": null}, "Eu2": {"isomer_shift_mm_per_s": 1.5, "quadrupole_coupling_mm_per_s": null}, "Eu3": {"isomer_shift_mm_per_s": 1.3, "quadrupole_coupling_mm_per_s": null}}, "mean_isomer_shift_mm_per_s": 1.3}, "structure": {"cell": {"a": 9.366, "b": 10.968, "c": 11.5, "alpha": 104.55, "beta": 109.22, "gamma": 108.76}, "sites": [["Eu", "2i", 0.2136, 0.5561, 0.5888], ["Eu", "2i", 0.2354, 0.7236, 0.1765], ["Eu", "2i", 0.3345, 0.1596, 0.7984], ["Mo", "2i", 0.0689, 0.3699, 0.2023], ["Mo", "2i", 0.0847, 0.8113, 0.4481], ["Mo", "2i", 0.0888, 0.0331, 0.1819], ["Mo", "2i", 0.2668, 0.4836, 0.919], ["Mo", "2i", 0.4148, 0.2771, 0.5181], ["Mo", "2i", 0.4767, 0.0645, 0.1337], ["O", "1a", 0, 0, 0], ["O", "2i", 0.033, 0.4393, 0.3414], ["O", "2i", 0.0335, 0.6622, 0.4919], ["O", "2i", 0.0534, 0.4214, 0.8852], ["O", "2i", 0.0939, 0.0024, 0.8002], ["O", "2i", 0.1036, 0.2003, 0.6661], ["O", "2i", 0.1095, 0.8803, 0.1681], ["O", "2i", 0.1165, 0.7125, 0.9483], ["O", "2i", 0.149, 0.2456, 0.2255], ["O", "2i", 0.1885, 0.9664, 0.5926], ["O", "2i", 0.2215, 0.508, 0.1959], ["O", "2i", 0.2243, 0.8054, 0.3772], ["O", "2i", 0.2455, 0.1188, 0.3801], ["O", "2i", 0.2907, 0.5184, 0.7836], ["O", "2i", 0.3258, 0.1088, 0.1652], ["O", "2i", 0.3365, 0.3573, 0.9457], ["O", "2i", 0.3336, 0.7879, 0.7529], ["O", "2i", 0.341, 0.4034, 0.5483], ["O", "2i", 0.3817, 0.6457, 0.0646], ["O", "2i", 0.4151, 0.0587, 0.9605], ["O", "2i", 0.4168, 0.6644, 0.5213], ["O", "2i", 0.4551, 0.9266, 0.1979], ["O", "2i", 0.474, 0.235, 0.6601]], "relaxed_in": "r²SCAN", "starting_structure": "a measured one from the Crystallography Open Database"}, "ground_state": {"method": "r²SCAN", "program": "dft", "energy_above_hull_meV_per_atom": 2, "magnetic_order": "ferromagnetic", "kind_of_order_is_decided_in_this_method": false}, "notes_on_the_results": {"notes": ["At Eu1 the calculation gives a quadrupole coupling eQVzz of +10.85 mm/s, from Vzz = +8.63 at 70° to its shortest bond (to O) and η = 0.48, with Vzz in 10²¹ V/m².", "At Eu2 the calculation gives a quadrupole coupling eQVzz of +13.84 mm/s, from Vzz = +11.0 at 50° to its shortest bond (to O) and η = 0.47, with Vzz in 10²¹ V/m².", "At Eu3 the calculation gives a quadrupole coupling eQVzz of +9.65 mm/s, from Vzz = +7.68 at 84° to its shortest bond (to O) and η = 0.86, with Vzz in 10²¹ V/m².", "No quadrupole coupling is given as a value, since the f shell isn't half full, and this calculation can't be relied on for which of its orbitals are filled.", "No hyperfine field is given, since in our tests at Eu and Gd its contact part was 3 to 8 times the whole measured field.", "The remaining notes are on the crystal's structure and ground state.", "Its Eu has a moment of about 6 μB, which marks it as trivalent, or nearly so. The real trivalent ion has no moment in its ground state, since its orbital moment, which is left out here, cancels its spin. r²SCAN also puts its one empty majority-spin 4f level at or just above the Fermi level, which closes any real gap or makes it far too narrow.", "The magnetic order is undecided, since the lowest states are too close to rank with confidence."]}, "run_times": {"this_property": ["r²SCAN single point with electric field gradients (63 atoms, 48 k-points, spin-polarised): 11 min on 16 vCPUs (AMD EPYC)."]}}